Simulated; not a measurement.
{"material": "amorphous SiO₂/largely crystalline HfO₂ with an oxide layer of 75% Y and 25% Mo", "family": "dipole layers between amorphous silica and largely crystalline hafnia", "design": {"dopant": "Y", "codopant": "Mo", "share": 25}, "added_cations_1e14_per_cm2": {"Mo": 1.81, "Y": 5.44}, "method": "Learned potentials made this structure. NEP89 quenched the two films, and PET-MAD relaxed them, and then, with every mass set to 25 u, melted the middle of the stack at 5000 K, held it at 3200 K for 4.5 ps, cooled it to 1400 K in 9 ps and then to 100 K, and relaxed it. r²SCAN at 500 eV (PAW, Γ point, dipole correction) then relaxed it for up to 12 steps, towards 0.12 eV/Å. Atoms tagged 0 stayed where the potentials put them, and those tagged 2 moved as one body. The undoped stacks' and crystalline oxides' values were calculated beforehand in the DFT code, with the same PAW files. A threshold shift is the vacuum step of a blank, which is the same stack with a layer of HfO₂, less this stack's.", "check_against_measurements": "This method missed its check: for six elements, differences between mean shifts were 0.32 V off, where 0.25 was allowed and predicting no change gives 0.44. That supports a large change's direction, and not its size. The other quantities are unchecked. No measured shift was compared for Mo. Measured with Y alone, in other stacks: −0.14 V for 0.1 nm of its oxide, and −0.22 V for 0.7 nm (Zheng et al., IEEE Transactions on Electron Devices, 2022).", "limits": "There is no silicon channel, gate metal or fixed charge, and the layer was put at the interface by hand. The potentials have no explicit long-range electrostatics. PET-MAD's energies favour large dipoles more than r²SCAN's do, so it probably exaggerates differences between layers. The slab's free faces can set its gap. The melt's height is fixed by an assumed volume for each oxide, which the added thickness mostly repeats.", "note": "This is one small glass. Its step scatters from glass to glass by 0.6 to 1.2 V, depending on the layer, so only the mean of many is a prediction. A state's shares are as the DFT code divides it among the atoms, and another division would give other shares.", "zero_of_the_shifts": "The blank only adds HfO₂ to HfO₂, which should shift nothing, yet its vacuum step lies 0.26 ± 0.05 V from that of the stack with no layer, for an unknown cause. So the zero of these shifts is unsure by about that much, and those from the blank were mostly more negative than the measured ones.", "threshold_shift_of_all_cells_V": {"mean": -0.419, "standard_error": 0.08, "cells": 128, "mean_from_the_stack_with_no_layer": -0.154}, "r2SCAN": {"vacuum_step_hafnia_less_silica_eV": -1.428, "slab_gap_eV": 2.888, "highest_filled_state_shares": {"Si": 0.0, "O": 0.95, "Hf": 0.04, "Y": 0.0, "Mo": 0.0}, "lowest_empty_state_shares": {"Si": 0.0, "O": 0.4, "Hf": 0.02, "Y": 0.03, "Mo": 0.55}, "threshold_shift_V": 0.807, "largest_force_left_eV_per_angstrom": 0.072, "dopants": {"Mo": {"effective_coordination_number": 4.2, "oxygen_bond_angstrom": 1.806, "share_of_its_oxygens_on_Si": 0.11, "share_of_its_oxygens_on_Hf": 0.44}, "Y": {"effective_coordination_number": 5.42, "oxygen_bond_angstrom": 2.266, "share_of_its_oxygens_on_Si": 0.37, "share_of_its_oxygens_on_Hf": 0.56}}, "Si_O_Si_bridges": 43, "oxygens_on_one_Si": 10, "O_O_bonds": 0}, "structure_from_the_learned_potentials": {"cell_angstrom": [10.5, 10.5, 30.0], "elements": "Si O O Si Si O O O O Si O O O Si O Si O Si O O O O Si O Si Si Si Si O O Si O O O Si Si Si Si O O O O Si O O O Si O O O O O O O O Si O O O O O O O O O Si O Si O Si O Si O O O Hf O O Hf O Hf Hf Hf O O Hf Hf O Hf O O O Hf O Hf O O O O O Hf Hf O O Hf O Hf O O O O O O Hf Hf O O Hf O O O O O Hf O Hf O O O Hf O Hf O O O Hf Hf O O Hf O O O O Y Y O O Mo O Y O O Mo O Y O O Y O Y O O O O O O", "tags": "01111010111010101101110001110011001101001000010100111111110111100010000121221121212121122221121111212221221111211112212212112222221221121211212111111111111111111111111", "positions_angstrom": [[6.169, 8.598, 8.675], [9.809, 0.885, 12.345], [9.766, 2.811, 10.383], [8.568, 9.498, 10.113], [7.897, 2.94, 14.192], [3.147, 6.063, 6.916], [1.87, 6.289, 13.671], [7.966, 6.501, 6.173], [5.637, 8.287, 10.15], [5.794, 1.007, 14.886], [8.66, 2.499, 15.597], [3.481, 0.656, 8.336], [7.104, 4.274, 14.606], [1.668, 5.991, 7.606], [5.096, 10.164, 14.319], [1.436, 3.488, 6.307], [5.34, 7.556, 15.265], [2.011, 7.813, 13.121], [7.749, 8.847, 8.867], [2.608, 3.701, 14.27], [5.011, 1.267, 10.344], [2.006, 7.778, 11.516], [9.06, 3.06, 6.653], [9.16, 4.525, 7.297], [2.323, 1.757, 8.524], [9.919, 2.439, 11.994], [4.449, 5.243, 11.68], [1.709, 6.422, 10.656], [2.502, 4.258, 5.294], [5.231, 5.897, 5.516], [9.39, 6.958, 10.113], [6.813, 1.726, 13.82], [0.892, 1.212, 9.045], [1.892, 6.64, 9.086], [6.537, 7.586, 11.335], [2.197, 2.443, 13.271], [6.396, 6.218, 6.66], [5.031, 8.552, 14.003], [6.425, 4.864, 7.597], [9.197, 1.808, 7.686], [1.955, 6.193, 20.713], [5.918, 7.503, 7.516], [6.14, 3.351, 7.02], [2.119, 2.193, 6.971], [5.834, 2.175, 8.09], [2.945, 2.78, 9.639], [3.899, 4.96, 5.943], [6.0, 8.085, 12.826], [10.445, 3.09, 5.712], [4.702, 3.563, 6.271], [3.298, 5.574, 15.812], [3.329, 2.063, 12.202], [2.896, 5.412, 11.13], [8.82, 3.233, 12.901], [5.638, 6.182, 11.275], [4.04, 2.477, 10.825], [4.899, 3.788, 11.153], [8.976, 0.49, 9.762], [7.493, 2.953, 6.138], [4.318, 5.388, 13.315], [7.983, 6.801, 10.937], [0.106, 6.057, 10.789], [0.886, 2.952, 12.494], [9.209, 6.753, 8.504], [0.376, 6.528, 6.686], [5.028, 0.92, 8.754], [7.764, 9.268, 11.526], [9.854, 1.72, 9.168], [5.696, 10.062, 8.254], [9.309, 6.097, 7.056], [1.32, 4.409, 7.667], [3.003, 5.292, 14.248], [7.172, 10.134, 22.888], [2.203, 8.788, 16.749], [1.918, 2.399, 24.654], [5.422, 3.77, 23.179], [7.102, 6.076, 19.021], [1.765, 0.748, 16.992], [3.674, 6.354, 24.281], [0.251, 8.65, 19.014], [1.922, 3.769, 23.181], [5.316, 10.055, 19.406], [8.921, 9.02, 23.181], [5.369, 3.546, 20.998], [5.424, 5.208, 24.705], [7.011, 2.101, 20.573], [0.381, 7.332, 20.615], [7.17, 7.608, 22.697], [0.174, 6.355, 24.281], [0.169, 7.607, 22.697], [8.922, 7.65, 24.654], [5.403, 8.768, 20.998], [1.947, 9.879, 18.57], [5.424, 10.459, 24.704], [1.61, 10.081, 15.228], [1.937, 8.776, 21.024], [9.008, 6.302, 20.702], [8.9, 3.591, 21.044], [1.919, 7.649, 24.656], [3.655, 8.692, 18.975], [1.921, 9.019, 23.183], [7.174, 6.355, 24.28], [3.666, 7.607, 22.698], [3.419, 0.63, 19.339], [0.172, 1.106, 24.279], [0.172, 10.133, 22.891], [10.491, 2.304, 20.486], [7.119, 3.556, 19.116], [1.861, 2.978, 20.892], [10.265, 0.072, 15.264], [0.168, 2.357, 22.695], [5.595, 4.579, 17.111], [5.377, 0.96, 20.96], [8.731, 4.829, 19.375], [7.158, 7.431, 20.592], [8.922, 10.458, 24.705], [3.665, 2.357, 22.695], [5.367, 4.89, 19.289], [0.174, 4.884, 22.892], [1.922, 10.458, 24.705], [8.785, 10.315, 17.507], [5.419, 2.4, 24.65], [8.667, 4.83, 17.049], [3.594, 7.318, 20.567], [1.925, 5.207, 24.706], [3.672, 1.106, 24.279], [8.919, 2.4, 24.65], [3.672, 4.884, 22.891], [5.42, 7.65, 24.653], [8.922, 3.771, 23.179], [4.881, 2.142, 15.649], [7.173, 1.107, 24.278], [3.671, 10.133, 22.891], [6.56, 1.112, 18.785], [1.053, 3.729, 16.632], [5.421, 9.021, 23.18], [3.729, 2.249, 20.514], [7.167, 2.359, 22.694], [5.391, 6.262, 20.849], [9.176, 9.907, 19.516], [8.923, 5.209, 24.705], [7.297, 9.02, 19.278], [7.173, 4.886, 22.889], [9.012, 8.735, 21.113], [3.472, 3.48, 16.653], [9.234, 9.705, 13.358], [9.926, 3.166, 18.728], [5.66, 9.158, 17.365], [7.42, 9.282, 16.737], [8.772, 1.029, 20.649], [10.268, 1.633, 16.9], [3.382, 8.461, 13.758], [6.725, 0.622, 16.151], [10.466, 5.142, 16.992], [0.205, 6.349, 15.843], [6.806, 2.612, 17.112], [4.004, 3.304, 18.801], [2.148, 1.186, 14.245], [3.896, 7.497, 17.03], [7.903, 7.595, 16.927], [6.81, 5.885, 15.872], [3.914, 6.165, 18.743], [9.882, 8.518, 10.297], [7.745, 9.177, 14.986], [0.408, 0.704, 19.266], [0.101, 5.844, 18.646], [0.841, 8.763, 13.703]]}, "structure_after_r2SCAN": {"cell_angstrom": [10.5, 10.5, 30.0], "elements": "Si O O Si Si O O O O Si O O O Si O Si O Si O O O O Si O Si Si Si Si O O Si O O O Si Si Si Si O O O O Si O O O Si O O O O O O O O Si O O O O O O O O O Si O Si O Si O Si O O O Hf O O Hf O Hf Hf Hf O O Hf Hf O Hf O O O Hf O Hf O O O O O Hf Hf O O Hf O Hf O O O O O O Hf Hf O O Hf O O O O O Hf O Hf O O O Hf O Hf O O O Hf Hf O O Hf O O O O Y Y O O Mo O Y O O Mo O Y O O Y O Y O O O O O O", "tags": "01111010111010101101110001110011001101001000010100111111110111100010000121221121212121122221121111212221221111211112212212112222221221121211212111111111111111111111111", "positions_angstrom": [[6.169, 8.598, 8.675], [9.636, 0.831, 12.33], [9.674, 2.792, 10.38], [8.544, 9.49, 10.122], [7.661, 2.88, 14.124], [3.147, 6.063, 6.916], [1.642, 6.23, 13.608], [7.966, 6.501, 6.173], [5.587, 8.244, 10.115], [5.535, 0.96, 14.779], [8.387, 2.406, 15.534], [3.481, 0.656, 8.336], [6.871, 4.217, 14.534], [1.668, 5.991, 7.606], [4.869, 10.116, 14.19], [1.436, 3.488, 6.307], [5.136, 7.525, 15.218], [1.824, 7.766, 13.087], [7.749, 8.847, 8.867], [2.465, 3.658, 14.187], [4.989, 1.258, 10.35], [1.913, 7.747, 11.488], [9.06, 3.06, 6.653], [9.16, 4.525, 7.297], [2.323, 1.757, 8.524], [9.759, 2.385, 11.987], [4.354, 5.21, 11.705], [1.643, 6.382, 10.639], [2.502, 4.258, 5.294], [5.231, 5.897, 5.516], [9.331, 6.929, 10.12], [6.562, 1.69, 13.732], [0.892, 1.212, 9.045], [1.892, 6.64, 9.086], [6.445, 7.534, 11.314], [2.045, 2.371, 13.231], [6.396, 6.218, 6.66], [4.848, 8.496, 13.938], [6.425, 4.864, 7.597], [9.197, 1.808, 7.686], [1.587, 6.07, 20.638], [5.918, 7.503, 7.516], [6.14, 3.351, 7.02], [2.119, 2.193, 6.971], [5.834, 2.175, 8.09], [2.944, 2.785, 9.631], [3.899, 4.96, 5.943], [5.861, 8.062, 12.781], [10.445, 3.09, 5.712], [4.702, 3.563, 6.271], [3.045, 5.528, 15.763], [3.169, 1.946, 12.163], [2.813, 5.359, 11.125], [8.638, 3.17, 12.87], [5.547, 6.13, 11.269], [3.98, 2.426, 10.854], [4.812, 3.722, 11.292], [8.999, 0.454, 9.734], [7.493, 2.953, 6.138], [4.16, 5.424, 13.328], [7.908, 6.77, 10.931], [0.046, 6.008, 10.764], [0.723, 2.889, 12.49], [9.209, 6.753, 8.504], [0.376, 6.528, 6.686], [5.028, 0.92, 8.754], [7.668, 9.259, 11.492], [9.854, 1.72, 9.168], [5.696, 10.062, 8.254], [9.309, 6.097, 7.056], [1.32, 4.409, 7.667], [2.8, 5.262, 14.191], [6.775, 9.983, 22.802], [1.881, 8.692, 16.697], [1.521, 2.247, 24.568], [5.025, 3.618, 23.093], [6.73, 5.966, 18.935], [1.464, 0.654, 16.974], [3.277, 6.202, 24.196], [-0.132, 8.511, 18.93], [1.525, 3.617, 23.095], [4.943, 9.944, 19.332], [8.524, 8.869, 23.095], [4.986, 3.414, 20.918], [5.028, 5.057, 24.619], [6.632, 1.978, 20.489], [-0.008, 7.182, 20.527], [6.774, 7.457, 22.611], [-0.223, 6.204, 24.196], [-0.228, 7.456, 22.611], [8.525, 7.498, 24.568], [5.02, 8.634, 20.915], [1.584, 9.735, 18.531], [5.027, 10.307, 24.618], [1.367, 10.032, 15.206], [1.546, 8.647, 20.921], [8.619, 6.171, 20.638], [8.522, 3.462, 20.959], [1.522, 7.497, 24.57], [3.3, 8.575, 18.905], [1.524, 8.868, 23.097], [6.777, 6.203, 24.195], [3.27, 7.456, 22.612], [3.033, 0.503, 19.296], [-0.225, 0.954, 24.193], [-0.225, 9.981, 22.805], [10.106, 2.169, 20.408], [6.754, 3.444, 19.047], [1.473, 2.843, 20.821], [10.021, -0.002, 15.224], [-0.229, 2.205, 22.609], [5.274, 4.434, 17.039], [5.004, 0.834, 20.882], [8.361, 4.712, 19.301], [6.772, 7.306, 20.505], [8.525, 10.307, 24.619], [3.268, 2.205, 22.609], [4.996, 4.762, 19.209], [-0.223, 4.733, 22.806], [1.526, 10.306, 24.619], [8.443, 10.221, 17.446], [5.022, 2.248, 24.564], [8.337, 4.736, 16.988], [3.223, 7.186, 20.479], [1.528, 5.055, 24.62], [3.275, 0.954, 24.194], [8.522, 2.248, 24.564], [3.275, 4.732, 22.805], [5.023, 7.498, 24.567], [8.525, 3.619, 23.093], [4.613, 2.067, 15.561], [6.776, 0.955, 24.192], [3.274, 9.981, 22.805], [6.184, 1.011, 18.7], [0.744, 3.627, 16.566], [5.024, 8.869, 23.094], [3.343, 2.129, 20.431], [6.77, 2.208, 22.608], [5.013, 6.121, 20.777], [8.808, 9.779, 19.447], [8.526, 5.057, 24.619], [6.918, 8.907, 19.204], [6.776, 4.734, 22.803], [8.629, 8.597, 21.027], [3.176, 3.402, 16.566], [9.024, 9.645, 13.337], [9.555, 3.041, 18.644], [5.293, 9.128, 17.284], [7.082, 9.198, 16.664], [8.388, 0.903, 20.564], [9.968, 1.534, 16.863], [3.192, 8.378, 13.748], [6.448, 0.538, 16.048], [10.145, 5.023, 16.963], [-0.059, 6.269, 15.875], [6.517, 2.506, 17.032], [3.624, 3.193, 18.728], [1.953, 1.145, 14.246], [3.605, 7.444, 16.945], [7.536, 7.51, 16.882], [6.493, 5.78, 15.823], [3.578, 6.066, 18.642], [9.822, 8.479, 10.358], [7.516, 9.096, 14.935], [0.046, 0.572, 19.211], [-0.238, 5.686, 18.64], [0.649, 8.718, 13.653]]}, "run_times": ["melt and quench of 2 cells with the learned potential PET-MAD, 64 runs (167 atoms): 3,238 to 5,527 s each on 4 vCPUs (AMD EPYC, Intel Xeon).", "r²SCAN relaxation, 128 runs (167 atoms): 131 to 953 s each on 16 vCPUs (AMD EPYC, Intel Xeon).", "HSE06 single point, 4 runs (167 atoms): 482 to 805 s each on 16 vCPUs (AMD EPYC, Intel Xeon)."]}